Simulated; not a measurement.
{"formula": "Na3SbS4", "space_group": "P-42_1c", "property": "band gap", "method": {"name": "HSE06, without phonons or spin–orbit coupling, but for the values that name the coupling", "program": "dft", "known_error": "In our tests on 150 semiconductors to which it gave 1 to 4 eV, HSE06 missed the measured gap by 0.3 eV on average, and was up to about 1 eV too narrow in ionic ones."}, "notes": ["The change that spin–orbit coupling makes to the gap is from HSE06 made self-consistent with it."], "values": {"band_gap_eV": 3.12, "gap_type": "direct", "valence_top_at": "Γ", "conduction_bottom_at": "Γ", "least_direct_gap_eV": 3.12, "band_gap_with_spin_orbit_eV": 3.11, "least_direct_gap_with_spin_orbit_eV": 3.11}, "structure": {"cell": {"a": 7.133, "c": 7.34}, "sites": [["Na", "2a", 0, 0, 0], ["Na", "4d", 0, 0.5, 0.0783], ["Sb", "2b", 0, 0, 0.5], ["S", "8e", 0.1702, 0.2104, 0.3191]], "relaxed_in": "r²SCAN", "starting_structure": "a measured one from the Crystallography Open Database"}, "ground_state": {"method": "r²SCAN", "program": "dft", "energy_above_hull_meV_per_atom": 0, "band_gap_eV": 2.43, "band_gap_with_spin_orbit_eV": 2.42, "magnetic_order": "none"}, "run_times": {"this_property": ["HSE06 single point with band energies (16 atoms, 32 k-points, bands at 1 k-point): 50 s on 16 vCPUs (AMD EPYC).", "HSE06 single point (16 atoms, 3×3×3 k-mesh): 18 s on 16 vCPUs (AMD EPYC).", "HSE06+SOC single point (16 atoms, 3×3×3 k-mesh): 2.0 min on 16 vCPUs (AMD EPYC).", "Together these used 50 vCPU-minutes."]}}